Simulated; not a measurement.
{"series": "Capture at the (+3/+2) level of Sc_Al in wurtzite AlN, alone and with a neighbouring defect", "what_changes": "the neighbour", "about": "These values are gathered from the members' own records, and the series may have further members that aren't given here. A pair of members is compared in the methods that have both. The methods disagree on it if two put it in opposite orders, each by more than any stated margin, and it's otherwise too close to tell if one is within that margin. Signs are counted likewise. A percentage is null where the mean size is within the margin. Agreement between methods doesn't show that they're right.", "quantities": [{"quantity": "the level above the valence band, in eV", "methods_and_checks": ["DFT, in supercells of 120 to 224 sites, with the screened hybrid HSE06, r²SCAN with 1/ε∞ of exact exchange (DD-r²SCAN), the middle-range hybrid HISS and plain r²SCAN. Each has its own band edges and its own curves, along the line between the two charges' minima. A small v is a vacancy. HSE06's levels passed their lab check, missing 55 measured ones, mostly in Si, Ge and GaN, by 0.13 eV on average (10% of the gap), while HISS's and r²SCAN's failed it. HSE06's differences within a host missed by 0.14 eV, nearly their own mean size, its only three in oxides were about 0.4 eV too shallow, and no gate oxide or silicon nitride was checked."], "members": [{"member": "Sc_Al–v_N", "note": "It's outside the gap in r²SCAN.", "HSE06": 0.58, "DD-r²SCAN": 0.98, "HISS": 1.0, "r²SCAN": -0.02}, {"member": "C_N–Sc_Al", "note": "+2 is never the stable charge. Its own record has further notes. In C_N–Sc_Al(+3), C has left its site. It's outside the gap in r²SCAN.", "HSE06": 0.59, "DD-r²SCAN": 0.95, "HISS": 0.99, "r²SCAN": -0.06}], "agreement": {"margin": 0.03, "all methods": {"on_each_member's_sign": {"agree": 0, "disagree": 1, "too_close_to_tell": 1}, "on_each_pair's_order": {"agree": 0, "disagree": 0, "too_close_to_tell": 1}}, "DD-r²SCAN against HSE06": {"on_each_member's_sign": {"agree": 2, "disagree": 0}, "on_each_pair's_order": {"agree": 0, "disagree": 0, "too_close_to_tell": 1}, "mean_difference": 0.38, "mean_absolute_difference_as_percent_of_the_mean_size": 65.0, "mean_absolute_difference_in_changes_between_members_as_percent_of_their_mean_size": null}, "HISS against HSE06": {"on_each_member's_sign": {"agree": 2, "disagree": 0}, "on_each_pair's_order": {"agree": 0, "disagree": 0, "too_close_to_tell": 1}, "mean_difference": 0.41, "mean_absolute_difference_as_percent_of_the_mean_size": 70.1, "mean_absolute_difference_in_changes_between_members_as_percent_of_their_mean_size": null}, "r²SCAN against HSE06": {"on_each_member's_sign": {"agree": 0, "disagree": 1, "too_close_to_tell": 1}, "on_each_pair's_order": {"agree": 0, "disagree": 0, "too_close_to_tell": 1}, "mean_difference": -0.625, "mean_absolute_difference_as_percent_of_the_mean_size": 106.8, "mean_absolute_difference_in_changes_between_members_as_percent_of_their_mean_size": null}}}, {"quantity": "the mean of the two charges' relaxation energies, in eV", "methods_and_checks": ["DFT, in supercells of 120 to 224 sites, with the screened hybrid HSE06, r²SCAN with 1/ε∞ of exact exchange (DD-r²SCAN), the middle-range hybrid HISS and plain r²SCAN. Each has its own band edges and its own curves, along the line between the two charges' minima. A small v is a vacancy. These missed their lab check: 20 in HSE06, mostly in GaN, were too large by 0.17 eV on average (53% of their mean), as an offset and not a factor, though changes within a host were good to 28%."], "members": [{"member": "Sc_Al–v_N", "HSE06": 0.97, "DD-r²SCAN": 1.01, "HISS": 1.06, "r²SCAN": 0.9}, {"member": "C_N–Sc_Al", "note": "+2 is never the stable charge. Its own record has further notes. In C_N–Sc_Al(+3), C has left its site.", "HSE06": 1.15, "DD-r²SCAN": 1.24, "HISS": 1.3, "r²SCAN": 1.02}], "agreement": {"margin": 0.03, "all methods": {"on_each_member's_sign": {"agree": 2, "disagree": 0}, "on_each_pair's_order": {"agree": 1, "disagree": 0}}, "DD-r²SCAN against HSE06": {"on_each_member's_sign": {"agree": 2, "disagree": 0}, "on_each_pair's_order": {"agree": 1, "disagree": 0}, "mean_difference": 0.065, "mean_absolute_difference_as_percent_of_the_mean_size": 6.1, "mean_absolute_difference_in_changes_between_members_as_percent_of_their_mean_size": 27.8}, "HISS against HSE06": {"on_each_member's_sign": {"agree": 2, "disagree": 0}, "on_each_pair's_order": {"agree": 1, "disagree": 0}, "mean_difference": 0.12, "mean_absolute_difference_as_percent_of_the_mean_size": 11.3, "mean_absolute_difference_in_changes_between_members_as_percent_of_their_mean_size": 33.3}, "r²SCAN against HSE06": {"on_each_member's_sign": {"agree": 2, "disagree": 0}, "on_each_pair's_order": {"agree": 1, "disagree": 0}, "mean_difference": -0.1, "mean_absolute_difference_as_percent_of_the_mean_size": 9.4, "mean_absolute_difference_in_changes_between_members_as_percent_of_their_mean_size": 33.3}}}, {"quantity": "the classical barrier to capturing a hole, in eV, where the level is in the gap and the curves give one under 2.5", "methods_and_checks": ["DFT, in supercells of 120 to 224 sites, with the screened hybrid HSE06, r²SCAN with 1/ε∞ of exact exchange (DD-r²SCAN), the middle-range hybrid HISS and plain r²SCAN. Each has its own band edges and its own curves, along the line between the two charges' minima. A small v is a vacancy. These missed their lab check: half of 16 in HSE06 were 0.12 to 2.3 eV where the measured activation energy is under 0.09, so a high one doesn't show that the real capture is slow."], "members": [{"member": "Sc_Al–v_N", "HSE06": 0.04, "DD-r²SCAN": 0.0, "HISS": 0.0}, {"member": "C_N–Sc_Al", "note": "+2 is never the stable charge. Its own record has further notes. In C_N–Sc_Al(+3), C has left its site.", "HSE06": 0.08, "DD-r²SCAN": 0.02, "HISS": 0.03}], "agreement": {"margin": 0.03, "all methods": {"on_each_member's_sign": {"agree": 0, "disagree": 0, "too_close_to_tell": 2}, "on_each_pair's_order": {"agree": 0, "disagree": 0, "too_close_to_tell": 1}}, "DD-r²SCAN against HSE06": {"on_each_member's_sign": {"agree": 0, "disagree": 0, "too_close_to_tell": 2}, "on_each_pair's_order": {"agree": 0, "disagree": 0, "too_close_to_tell": 1}, "mean_difference": -0.05, "mean_absolute_difference_as_percent_of_the_mean_size": 83.3, "mean_absolute_difference_in_changes_between_members_as_percent_of_their_mean_size": 50.0}, "HISS against HSE06": {"on_each_member's_sign": {"agree": 0, "disagree": 0, "too_close_to_tell": 2}, "on_each_pair's_order": {"agree": 0, "disagree": 0, "too_close_to_tell": 1}, "mean_difference": -0.045, "mean_absolute_difference_as_percent_of_the_mean_size": 75.0, "mean_absolute_difference_in_changes_between_members_as_percent_of_their_mean_size": 25.0}}}]}